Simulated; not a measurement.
{"formula": "PbCuAsS3", "space_group": "Pmn2_1", "property": "the electronic and static permittivities, Born charges and optical vibrations at Γ", "method": {"name": "the dielectric response, starting from the crystal as relaxed in revPBE", "program": "our DFT code", "run_in": "revPBE", "as_run": ["Our DFT code calculated the response to a field and the vibrations at Γ by perturbation theory in revPBE, for the relaxed crystal."], "by_quantity": ["birefringence: revPBE, of the electrons alone, at long wavelengths; in size", "refractive index: revPBE, of the electrons alone, at long wavelengths"], "in_general": "Perturbation theory gives the electronic permittivity and, except in most magnets, the Born charges. Where it can't take the ground state's functional, another stands in. Harmonic vibrations give the ions' part. Against measurements, r²SCAN's electronic permittivity was typically 5% off (HSE06's 2%), at worst 31% high or 66% low, and the top frequency 3%. Across 120 crystals, r²SCAN's static permittivity was typically 4% off below 20, and 21% above. Our DFT code gives the electrons' response and force constants. A repeat uses VASP. Our own scripts take slopes where runs give only forces or Berry phases, impose symmetry and sum rules, find the modes, and apply Gonze and Lee's formulas."}, "notes": ["Our DFT code calculated the response to a field and the vibrations at Γ by perturbation theory in revPBE, for the relaxed crystal."], "caution": "Some of these results are doubtful; see the notes after them.", "structure": {"cell": {"a": 7.743, "b": 8.389, "c": 9.32}, "sites": [["Pb", "2a", 0, 0.0322, 0], ["Pb", "2a", 0, 0.4215, 0.3164], ["Cu", "4b", 0.2365, 0.2252, 0.7273], ["As", "2a", 0, -0.0017, 0.4639], ["As", "2a", 0, 0.5656, 0.8829], ["S", "2a", 0, 0.242, 0.5784], ["S", "2a", 0, 0.7109, 0.099], ["S", "4b", 0.2236, 0.0401, 0.3046], ["S", "4b", 0.2252, 0.3931, 0.9287]], "relaxed_in": "revPBE", "starting_structure": "a measured one from the Crystallography Open Database"}, "values": {"electronic_permittivity": 8.42, "static_permittivity": 18.0, "refractive_index": 2.901, "birefringence": 0.112, "lowest_optical_vibration_at_Γ_in_cm⁻¹": 32, "highest_vibration_at_Γ_without_the_longitudinal_shift_in_cm⁻¹": 353, "highest_vibration_at_Γ_with_the_longitudinal_shift_in_cm⁻¹": 353}, "notes_on_the_results": {"notes": ["Electronic permittivity ε∞, with the ions held: 8.69 along a, 8.53 along b and 8.04 along c, with a mean of 8.42. Well below the gap and above the vibrations, the mean gives a refractive index of 2.901, and the birefringence is 0.112. In revPBE, whose gaps are usually too narrow, the least direct gap is only 0.88 eV, and spin–orbit coupling is left out, so the index and the figures that follow from it may be far off.", "Born charges in e, as means over directions, with their range over an element's sites: Pb +3.10 to +3.72, Cu +0.51, As +1.77 to +1.88, S −2.16 to −1.51.", "Static permittivity, with the ions free and the cell held: 19.4 along a, 18.5 along b and 16.2 along c, with a mean of 18.0. Of the 9.61 that the ions add to the mean, 2.19 comes from the vibration at 121 cm⁻¹ (kinetic energy 89% S) and 1.06 from that at 51 cm⁻¹ (45% Pb, 24% Cu, 17% S and 13% As). The lowest vibration that adds 0.1 or more is at 32 cm⁻¹ (67% Pb, 17% S and 14% As), and adds 0.48. The polar vibrations' mean frequency, weighted by what each adds and taken over inverse squares, is 66 cm⁻¹.", "Optical vibrations at Γ, without the longitudinal shift, run from 32 to 353 cm⁻¹, and number 69. The lowest one's kinetic energy is 67% Pb, 17% S and 14% As, and the highest one's 73% S and 27% As. With the field that a long polar wave brings, the highest frequency in any direction is 353 cm⁻¹."], "on_the_method": {"caveats": ["In revPBE, whose gaps are usually too narrow, the least direct gap is only 0.88 eV, and spin–orbit coupling is left out, so the index and the figures that follow from it may be far off."]}}, "run_times": {"this_calculation": ["Our DFT code, revPBE DFPT Γ-point phonons, permittivity and Born charges with their ground state (24 atoms, 54 k-points, 360-point k-mesh for the field's response in a reduced basis): 49 min on 32 vCPUs (Intel Xeon)."]}}